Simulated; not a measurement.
{"property": "binding energies and charge levels of a defect pair", "host": "wurtzite GaN", "formula": "GaN", "space_group": "P6_3mc", "defect": "As on a site of N next to Sn on a site of Ga", "symbol": "As_N–Sn_Ga", "method": "The defects' values and the gaps are calculated by DFT, and not measured. The main ones are the hybrid HSE06's, with r²SCAN's beside them where those were obtained. The program is the DFT code, a plane-wave PAW code, at 420 eV, with one mean-value k-point in each supercell. In every functional the cell is held at r²SCAN's lattice, and the host's sites and the distances between them are r²SCAN's. At each charge r²SCAN relaxed many starts in the small cell (sites, bonds made or broken, spins and random moves), and the best of those in the main cell. HSE06 then relaxed the best few at the charges that might be stable, with further starts where a carrier might settle on one atom. Charged cells have Kumagai and Oba's correction (Phys. Rev. B 89, 195205), by our own code, with the static permittivity. Band edges are the perfect crystal's in the same functional, a hybrid's from a coarse mesh plus r²SCAN's change to a fine one, and they aren't shifted to the measured gap. As a check of the size, r²SCAN's lowest structures were relaxed again in the large cell. There is no spin–orbit coupling, dispersion term or vibrational energy. Each run's spin is collinear and fixed. Open shells with no net spin were tried only on dangling bonds in a covalent crystal, or where some moments had turned over by themselves. Holes on separate anions were mostly tried only with parallel spins, so their net spin is undecided.", "known_error": "Against 60 measured levels of pairs, most of them in Si and none a deep one in an oxide, this method's HSE06 missed by 0.09 eV on average and by at most 0.42, so close levels or spins may be in the wrong order, and 14 of the 60 came out metastable or at or beyond a band's edge. Against 18 measured binding energies HSE06 missed by 0.21 eV on average and by at most 0.74, nearly always binding too strongly. Other functionals' values weren't checked against measurements. Levels in wide-gap oxides and nitrides are probably less sure, since they move with the share of exact exchange. The large cell moved about 95% of r²SCAN's levels and bindings by 0.09 eV or less, though it tends to move a layered host's further. Searching 61 defects again, with three times the random moves, found a lower state in HSE06 for 5 of them, by 0.2 to 0.5 eV, and at 7 of 183 stable charges.", "definitions": "The two parts are nearest neighbours of their kinds of site, and an interstitial lies beside its partner or on an atom beside it. A binding energy is the separate parts' energy less the pair's, so it's positive where they attract. At a fixed charge the parts share it in the cheapest way that their counted states allow, which may leave a hole (h⁺) or an electron (e⁻) to the crystal. At a given Fermi level each has its own stable charge, and electrons come and go at that level. A neutral defect is the lowest of its neutral state and its charged ones with their carriers given to the crystal, at the band's edge or self-trapped. Each charge has the lowest sites, shape and spin that were found for it, so a level may join states on unlike sites. Levels are thermodynamic. Stable charges, structures and unlabelled values are HSE06's. A level at or just beyond an edge is of a localised state, and may lie inside the real gap, above all where HSE06's is too narrow. Another functional's values are for the same charges, from its own valence band, and may lie outside its own gap. They're left out where no such state was obtained in it, or its lowest isn't counted. A state isn't counted if a carrier has over 30% of its weight spread on the far half of the atoms, so shallow, hydrogen-like levels are missing, and such a donor or acceptor shows as charged across the gap. Nor is one in which the host breaks down at an extreme charge, by joining its anions with more holes than the parts bring or by further atoms leaving their sites, though most that have a milder charge's shape do count, as do most pairs with v_O at +2. Such states weren't searched in full. A state's energy is its cell's less the perfect cell's, with its electrons exchanged at the valence band's top and no reservoir for its atoms. Its nearest atoms are in Å from its middle. An atom's moment is the spin in its share of the cell, which can be a neighbour's dangling bond's. A small v is a vacancy.", "notes_with_values_in_HSE06_unless_they_name_another_method": [], "band_gap_eV": {"HSE06": 3.2, "r2SCAN": 2.35}, "binding_energies": {"at_fixed_charge": [{"reaction": "As_N(0) + Sn_Ga(+1) → As_N–Sn_Ga(+1)", "binding_eV": {"HSE06": -0.13, "r2SCAN": -0.14, "r2SCAN_in_the_large_cell": -0.12}}], "by_fermi_level_in_HSE06": [{"fermi_level": "the valence band's top", "reaction": "As_N(+1) + Sn_Ga(+1) + e⁻ → As_N–Sn_Ga(+1)", "binding_eV": {"HSE06": -0.53}}, {"fermi_level": "mid-gap", "reaction": "As_N(0) + Sn_Ga(+1) → As_N–Sn_Ga(+1)", "binding_eV": {"HSE06": -0.13}}, {"fermi_level": "the conduction band's bottom", "reaction": "As_N(0) + Sn_Ga(+1) → As_N–Sn_Ga(+1)", "binding_eV": {"HSE06": -0.13}}], "between_neutral_defects_in_HSE06": {"binding_eV": {"HSE06": -0.13}, "with_their_carriers_in_the_crystal": ["As_N–Sn_Ga(+1)", "Sn_Ga(+1)"]}, "further_apart_in_r2SCAN": {"charge": 1, "about": "Some pairings beyond nearest neighbours, on the nearest pair's kinds of site, each relaxed once at its spin, with no search. A negative energy means that it's bound more strongly.", "pairings": [{"sites_apart_Å": 3.23, "energy_above_the_nearest_pair_eV": {"r2SCAN": -0.4}}, {"sites_apart_Å": 3.73, "energy_above_the_nearest_pair_eV": {"r2SCAN": -0.24}}, {"sites_apart_Å": 3.74, "energy_above_the_nearest_pair_eV": {"r2SCAN": -0.2}}, {"sites_apart_Å": 3.74, "energy_above_the_nearest_pair_eV": {"r2SCAN": -0.19}}, {"sites_apart_Å": 4.54, "energy_above_the_nearest_pair_eV": {"r2SCAN": -0.08}}]}}, "stable_charges_in_HSE06": [1], "charge_transition_levels": [], "parts_alone": {"As_N": {"stable_charges_in_HSE06": [1, 0], "charge_transition_levels": [{"transition": "(+1/0)", "above_valence_band_eV": {"HSE06": 0.4, "r2SCAN": 0.06, "r2SCAN_in_the_large_cell": 0.05}, "below_conduction_band_in_HSE06_eV": 2.79}]}, "Sn_Ga": {"stable_charges_in_HSE06": [1], "charge_transition_levels": []}}, "states": [{"method": "HSE06", "charge": 4, "stable_for_fermi_levels_eV": null, "net_spin_μB": 1, "structure": "One As lies 0.68 Å from a 4-fold site of N, with 1 N at 1.94 Å, 3 Ga at 2.39 to 2.55 Å and 1 Sn at 2.57 Å. One Sn lies on a 4-fold site of Ga, with 3 N at 2.02 to 2.05 Å and 1 As at 2.57 Å. Those two atoms are 2.57 Å apart. Of the host's other atoms, these have drawn together: N–Ga from 3.23 to 2.09 Å, Ga–Ga from 3.18 to 2.62 Å and Ga–Ga from 3.18 to 2.63 Å. Of the host's other atoms, these have drawn apart: Ga–N from 1.95 to 3.04 Å. Its largest moments, in μB, are 0.43 on As.", "energy_eV": {"HSE06": -6713.865}, "of_which_Kumagai_Oba_correction_eV": 3.159}, {"method": "HSE06", "charge": 3, "stable_for_fermi_levels_eV": null, "net_spin_μB": 0, "structure": "One Sn lies on a 4-fold site of Ga, with 3 N at 2.02 to 2.06 Å and 1 As at 2.49 Å. One As lies 0.56 Å from a 4-fold site of N, with 1 N at 2.01 Å, 3 Ga at 2.28 to 2.52 Å and 1 Sn at 2.49 Å. Those two atoms are 2.49 Å apart. Of the host's other atoms, these have drawn together: Ga–Ga from 3.18 to 2.67 Å and Ga–N from 3.23 to 2.22 Å. Of the host's other atoms, these have drawn apart: Ga–N from 1.95 to 2.99 Å.", "energy_eV": {"HSE06": -6714.501}, "of_which_Kumagai_Oba_correction_eV": 1.927}, {"method": "HSE06", "charge": 2, "stable_for_fermi_levels_eV": null, "net_spin_μB": 1, "structure": "One As lies on a 4-fold site of N, with 3 Ga at 2.29 to 2.35 Å and 1 Sn at 2.41 Å. One Sn lies 0.37 Å from a 4-fold site of Ga, with 3 N at 2.03 Å and 1 As at 2.41 Å. Those two atoms are 2.41 Å apart. Its largest moments, in μB, are 0.36 on As.", "energy_eV": {"HSE06": -6714.886}, "of_which_Kumagai_Oba_correction_eV": 1.016}, {"method": "HSE06", "charge": 1, "stable_for_fermi_levels_eV": [0.0, 3.2], "net_spin_μB": 0, "structure": "One As lies on a 4-fold site of N, with 3 Ga at 2.27 Å and 1 Sn at 2.39 Å. One Sn lies 0.32 Å from a 4-fold site of Ga, with 3 N at 2.04 Å and 1 As at 2.39 Å. Those two atoms are 2.39 Å apart.", "energy_eV": {"HSE06": -6714.981}, "of_which_Kumagai_Oba_correction_eV": 0.356, "nearest_atoms": ["As 0.00 0.00 1.19", "Sn 0.00 0.00 -1.19", "N 1.72 0.99 -1.62", "N 0.00 -1.99 -1.63", "N -1.73 0.99 -1.63", "Ga 1.88 1.08 1.84", "Ga -0.01 -2.17 1.83", "Ga -1.88 1.08 1.84"], "next_state_found": {"method": "HSE06", "higher_by_eV": {"HSE06": 0.04}, "net_spin_μB": 0, "structure": "One As lies on a 4-fold site of N, with 3 Ga at 2.26 to 2.28 Å and 1 Sn at 2.37 Å. One Sn lies on a 4-fold site of Ga, with 3 N at 2.03 to 2.04 Å and 1 As at 2.37 Å. Those two atoms are 2.37 Å apart."}}, {"method": "HSE06", "charge": 0, "stable_for_fermi_levels_eV": null, "net_spin_μB": 1, "structure": "One Sn lies 0.50 Å from a 4-fold site of Ga, with 3 N at 2.11 Å and 1 As at 2.43 Å. One As lies on a 4-fold site of N, with 3 Ga at 2.27 to 2.28 Å and 1 Sn at 2.43 Å. Those two atoms are 2.43 Å apart. Its largest moments, in μB, are 0.28 on Sn, 0.14 on N, 0.14 on N and 0.12 on N.", "energy_eV": {"HSE06": -6711.502}, "of_which_Kumagai_Oba_correction_eV": 0}, {"method": "HSE06", "charge": -1, "stable_for_fermi_levels_eV": null, "net_spin_μB": 0, "structure": "One Sn lies 0.66 Å from a 4-fold site of Ga, with 3 N at 2.20 to 2.21 Å, 1 As at 2.46 Å and 2 Ga at 2.71 to 2.72 Å. One As lies on a 4-fold site of N, with 3 Ga at 2.27 to 2.28 Å and 1 Sn at 2.46 Å. Those two atoms are 2.46 Å apart.", "energy_eV": {"HSE06": -6707.886}, "of_which_Kumagai_Oba_correction_eV": -0.043}], "search": {"charges_tried": [-1, 0, 1, 2, 3, 4, 5], "r2SCAN_relaxations_in_the_small_cell": 313, "r2SCAN_relaxations_in_the_main_cell": 37, "HSE06_relaxations": 16}, "host_crystal": {"lattice": "relaxed in r²SCAN", "primitive_cell_Å": ["3.1830 0.0000 0.0000", "-1.5915 2.7566 0.0000", "0.0000 0.0000 5.1833"], "atoms_Å": ["Ga 0.0000 1.8377 0.0001", "Ga 1.5915 0.9189 2.5917", "N 0.0000 1.8377 1.9530", "N 1.5915 0.9189 4.5447"], "static_permittivity_in_r2SCAN_xx_yy_zz": [9.6, 9.6, 10.6], "supercells": {"small": {"atoms": 72, "nearest_image_Å": 9.9}, "main": {"atoms": 156, "nearest_image_Å": 12.6, "matrix": [[3, -1, 1], [-2, -3, 2], [1, -2, -2]], "k_point": [0.23, 0.27, 0.25]}, "large": {"atoms": 312, "nearest_image_Å": 16.4}}}, "run_times": ["search of many r²SCAN relaxations, four at a time, in the small cell, 10 runs (72 atoms): 547 to 1,453 s each on 16 vCPUs (AMD EPYC).", "r²SCAN relaxation, in the main cell, 44 runs: 49 to 399 s each on 8 vCPUs (AMD EPYC, Intel Xeon).", "HSE06 band edges, in the primitive cell (4 atoms): 11 s on 32 vCPUs (AMD EPYC).", "r²SCAN band edges, in the primitive cell, 2 runs (4 atoms): 6 to 9 s each on 32 vCPUs (AMD EPYC).", "HSE06 relaxation, in the main cell, 17 runs: 6 to 27 s each on one H100.", "r²SCAN relaxation, in the large cell: 58 s on 32 vCPUs (AMD EPYC).", "r²SCAN relaxation, in the large cell, 2 runs: 6 to 10 s each on one H100."]}